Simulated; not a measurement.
{"formula": "C16H19BrFeO3", "space_group": "P2_1", "property": "effective masses", "method": {"name": "r²SCAN+rVV10 without spin–orbit coupling or phonons, as the bare bands' conductivity masses, averaged over each edge's carriers at 300 K", "program": "The DFT code and BoltzTraP2 26.3.1"}, "notes": ["A carrier's mass is the harmonic mean over directions.", "The distance to the next band is the least at one k-point, among the states within 0.1 eV of the edge.", "A density-of-states mass gives the effective density of states at 300 K, and can lie under the conductivity mass where a band isn't parabolic.", "Values are capped at 50 mₑ. A heavier mass is only rough, and the interpolation's noise can make it far too light.", "Coordinates of k are in the reciprocal axes of the conventional cell.", "The remaining notes are on the crystal's structure and ground state.", "In a crystal of molecules, the gap in r²SCAN+rVV10 was typically 35 to 45% narrower than by G₀W₀ in our tests."], "caution": "Some of these results are doubtful; see the notes after them.", "structure": {"cell": {"a": 9.029, "b": 8.546, "c": 9.646, "beta": 93.53}, "sites": [["Fe", "2a", 0.2436, -0.0038, 0.0924], ["H", "2a", 0.0334, 0.4964, 0.4686], ["H", "2a", 0.0553, 0.5623, 0.969], ["H", "2a", 0.0797, 0.8402, 0.3732], ["H", "2a", 0.1128, 0.979, 0.8212], ["H", "2a", 0.1188, 0.2109, 0.5124], ["H", "2a", 0.1494, 0.651, 0.5331], ["H", "2a", 0.1778, 0.2392, 0.2658], ["H", "2a", 0.2452, 0.3076, 0.0054], ["H", "2a", 0.2963, 0.7447, 0.9151], ["H", "2a", 0.2921, 0.4125, 0.4514], ["H", "2a", 0.3356, 0.4603, 0.6283], ["H", "2a", 0.3605, 0.0076, 0.3619], ["H", "2a", 0.3298, 0.7645, 0.6578], ["H", "2a", 0.3765, 0.1691, 0.7245], ["H", "2a", 0.4045, 0.1611, 0.544], ["H", "2a", 0.431, 0.9061, 0.7603], ["H", "2a", 0.4678, 0.8803, 0.5824], ["H", "2a", 0.4716, 0.1202, 0.9397], ["H", "2a", 0.4577, 0.4348, 0.8423], ["C", "2a", 0.0008, 0.3771, 0.7114], ["C", "2a", 0.0249, 0.9687, 0.0328], ["C", "2a", 0.067, 0.8763, 0.1521], ["C", "2a", 0.1141, 0.9244, 0.9224], ["C", "2a", 0.1168, 0.5303, 0.5512], ["C", "2a", 0.1832, 0.7751, 0.1128], ["C", "2a", 0.1954, 0.2575, 0.5955], ["C", "2a", 0.2129, 0.8034, 0.9714], ["C", "2a", 0.2477, 0.4189, 0.5541], ["C", "2a", 0.2687, 0.1897, 0.2126], ["C", "2a", 0.3037, 0.2254, 0.074], ["C", "2a", 0.3218, 0.1443, 0.6219], ["C", "2a", 0.3653, 0.0667, 0.2631], ["C", "2a", 0.3802, 0.8802, 0.6566], ["C", "2a", 0.4215, 0.1249, 0.0384], ["C", "2a", 0.46, 0.0268, 0.1549], ["O", "2a", 0.051, 0.5286, 0.6822], ["O", "2a", 0.1196, 0.268, 0.7214], ["O", "2a", 0.2673, 0.9891, 0.617], ["Br", "2a", 0.2744, 0.6194, 0.2282]], "relaxed_in": "r²SCAN+rVV10", "starting_structure": "a measured one from the Crystallography Open Database"}, "values": {"electron_mass_mₑ": 27, "electron_masses_by_direction_mₑ": {"along b": 15, "at 13° from a": 29, "at 13° from the normal to the ab plane": "over 50"}, "electron_density_of_states_mass_mₑ": 17, "effective_density_of_conduction_states_at_300_K_per_cm3": 1.8e+21, "conduction_bottom_at": "near k = (0, 0.42, 0.33)", "distance_to_the_next_conduction_band_eV": 0.0, "hole_mass_mₑ": "over 50", "hole_masses_by_direction_mₑ": {"along b": "over 50", "at 2° from a": "over 50", "at 2° from the normal to the ab plane": "over 50"}, "hole_density_of_states_mass_mₑ": 25, "effective_density_of_valence_states_at_300_K_per_cm3": 3.1e+21, "valence_top_at": "Γ", "distance_to_the_next_valence_band_eV": 0.0}, "ground_state": {"method": "r²SCAN+rVV10", "program": "dft", "energy_above_hull_meV_per_atom": 242, "magnetic_order": "none"}, "notes_on_the_results": {"notes": ["Electrons, whose edge lies at a point near k = (0, 0.42, 0.33): 14.8 mₑ along b, 28.9 at 13° from a and 92 at 13° from the normal to the ab plane, with a harmonic mean of 26.5. Their density-of-states mass, with all bands and valleys, is 17.4 mₑ. At the edge's own wavevector, the next band lies 0.02 eV higher. Among the states within 0.1 eV of the edge, that vertical distance falls to zero.", "Holes, whose edge lies at Γ: 110 mₑ along b, 260 at 2° from a and 2600 at 2° from the normal to the ab plane, with a harmonic mean of 220. Their density-of-states mass, with all bands and valleys, is 24.9 mₑ. At the edge's own wavevector, the next band lies 0.03 eV lower. Among the states within 0.1 eV of the edge, that vertical distance falls to zero.", "HSE06 puts the conduction bottom at zone-boundary point k = (0, 0.5, 0.5), so the electrons' masses may differ from these.", "With spin–orbit coupling the valence top is at a point near k = (0.17, 0, 0), so the holes' masses may differ from these.", "The remaining notes are on the crystal's structure and ground state.", "Its volume ends 7% smaller than in the measured structure from which it began. The calculation leaves out thermal and zero-point expansion."], "on_the_method": {"known_error": "We have no test on crystals of molecules or on bands as narrow as its electrons' and holes', whose masses depend strongly on the functional, and whose real carriers often hop as small polarons."}}, "run_times": {"this_property": ["r²SCAN+rVV10 single point with band energies, 6 runs (80 atoms, 3×3×3 k-mesh): from 19 s (bands at 9 k-points) to 7.0 min (bands at 320 k-points) on 16 vCPUs, summing to 19 min.", "BoltzTraP2, band interpolation and Boltzmann transport (80 atoms, 10 bands, 120 irreducible k-points): 3 s on 4 vCPUs (Intel Xeon).", "Together these used 5.1 vCPU-hours."]}}